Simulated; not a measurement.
{"formula": "C20H30F6FeP", "space_group": "C2/m", "property": "effective masses", "method": {"name": "r²SCAN+rVV10 without spin–orbit coupling or phonons, as the bare bands' conductivity masses, averaged over each edge's carriers at 300 K", "program": "The DFT code and BoltzTraP2 26.3.1"}, "notes": ["A carrier's mass is the harmonic mean over directions.", "The distance to the next band is the least at one k-point, among the states within 0.1 eV of the edge.", "A density-of-states mass is that of one band with both spins which would hold as many carriers.", "The moments are held in their order, which a real crystal may have lost at 300 K. Another order, even of nearly the same energy, can halve or double a heavy mass.", "Values are capped at 50 mₑ. A heavier mass is only rough, and the interpolation's noise can make it far too light.", "Coordinates of k are in the reciprocal axes of the conventional cell.", "The remaining notes are on the crystal's structure and ground state.", "Without a U, the gap in r²SCAN+rVV10 of a compound with moments on an open d shell can be several times too narrow.", "r²SCAN+rVV10 can choose the wrong magnetic order, or give one to a crystal that really has none."], "caution": "Some of these results are doubtful; see the notes after them.", "values": {"electron_mass_mₑ": "over 50", "electron_masses_by_direction_mₑ": {"along b": "over 50", "along a": "over 50", "normal to the ab plane": "over 50"}, "electron_density_of_states_mass_mₑ": 16, "effective_density_of_conduction_states_at_300_K_per_cm3": 1.5e+21, "conduction_bottom_at": "Γ", "distance_to_the_next_conduction_band_of_its_spin_eV": 2.04, "distance_to_the_conduction_bottom_of_the_other_spin_eV": 1.34, "hole_mass_mₑ": "over 50", "hole_masses_by_direction_mₑ": {"at 3° from a": 30, "along b": "over 50", "at 3° from the normal to the ab plane": "over 50"}, "hole_density_of_states_mass_mₑ": 11, "effective_density_of_valence_states_at_300_K_per_cm3": 9.1e+20, "valence_top_at": "zone-boundary point k = (1, 0, 0)", "distance_to_the_next_valence_band_of_its_spin_eV": 0.5, "distance_to_the_valence_top_of_the_other_spin_eV": 0.47}, "structure": {"cell": {"a": 13.648, "b": 9, "c": 8.535, "beta": 107.64}, "sites": [["Fe", "2a", 0, 0, 0], ["C", "4i", 0.1003, 0, 0.7074], ["C", "4i", 0.1119, 0, 0.8866], ["C", "8j", 0.1137, 0.2864, 0.9324], ["C", "8j", 0.1227, 0.1293, 0.9898], ["C", "8j", 0.143, 0.0792, 0.1559], ["C", "8j", 0.1633, 0.1742, 0.3049], ["P", "2d", 0, 0.5, 0.5], ["H", "4i", 0.1765, 0, 0.6892], ["H", "8j", 0.06, 0.0988, 0.6467], ["H", "8j", 0.0542, 0.2996, 0.815], ["H", "8j", 0.0958, 0.3602, 0.0215], ["H", "8j", 0.1304, 0.1271, 0.3956], ["H", "8j", 0.1331, 0.2864, 0.277], ["H", "8j", 0.1853, 0.3258, 0.9142], ["H", "8j", 0.2466, 0.1816, 0.3633], ["F", "4h", 0, 0.3198, 0.5], ["F", "4i", 0.3864, 0, 0.3691], ["F", "4i", 0.4498, 0, 0.6495]], "relaxed_in": "r²SCAN+rVV10", "starting_structure": "a measured one from the Crystallography Open Database"}, "ground_state": {"method": "r²SCAN+rVV10", "program": "dft", "energy_above_hull_meV_per_atom": 55, "magnetic_order": "ferromagnetic", "kind_of_order_is_decided_in_this_method": false}, "notes_on_the_results": {"notes": ["Electrons, whose edge lies at Γ: 400 mₑ along b, 500 along a and 1200 normal to the ab plane, with a harmonic mean of 560. Their density-of-states mass, that of one band with both spins which would hold as many carriers as all their valleys do, is 15.5 mₑ. At the edge's own wavevector, the next band of its spin lies 2.17 eV higher. Among the states within 0.1 eV of the edge, that vertical distance falls to about 2.04 eV. The other spin's edge lies about 1.34 eV higher.", "Holes, whose edge lies at the zone-boundary point k = (1, 0, 0): 30.0 mₑ at 3° from a, 58 along b and 290 at 3° from the normal to the ab plane, with a harmonic mean of 55. Their density-of-states mass, that of one band with both spins which would hold as many carriers as all their valleys do, is 11.0 mₑ. At the edge's own wavevector, the next band of its spin lies 0.50 eV lower. Among the states within 0.1 eV of the edge, that vertical distance is no smaller. The other spin's edge lies about 0.47 eV lower.", "HSE06 puts the valence top in the other spin, so the holes' masses may differ from these.", "The gap of these bands, 1.32 eV, is well under HSE06's, 3.26, but HSE06 can overstate the gaps of such compounds, so either may be the nearer.", "The remaining notes are on the crystal's structure and ground state.", "Its volume ends 7% smaller than in the measured structure from which it began. The calculation leaves out thermal and zero-point expansion.", "The magnetic order is undecided, since the lowest states are too close to rank with confidence. The spins lie 8.2 Å or more apart and hardly couple, so they would be paramagnetic at all but the lowest temperatures."], "on_the_method": {"known_error": "We have no test on magnets or on crystals of molecules or on bands as narrow as its electrons' and holes', whose masses depend strongly on the functional, and whose real carriers often hop as small polarons."}}, "run_times": {"this_property": ["r²SCAN+rVV10 single point with band energies, 5 runs (58 atoms, 98 k-points, spin-polarised): from 25 s (bands at 1 k-point) to 2.8 min (bands at 320 k-points) on 16 vCPUs (AMD EPYC), summing to 6.7 min.", "BoltzTraP2, band interpolation and Boltzmann transport (58 atoms, 3 bands, 33 irreducible k-points): 2 s on 4 vCPUs (AMD EPYC).", "Together these used 1.8 vCPU-hours."]}}